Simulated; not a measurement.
{"formula": "SnSiSe3", "space_group": "P2_1/c", "property": "point defect", "of": {"defect": "Sb on Sn's site"}, "method": {"name": "HSE06 supercell at one k-point, with the atoms held where r²SCAN+rVV10 left them after a search in PBEsol, and corrected for its size", "program": "VASP 6.6.1, with our DFT code for the band gap and the permittivities, and pydefect 0.10.1 for the correction"}, "notes": ["Charges from +1 to −1 were calculated, in a supercell of 60 atoms whose images lie 10.9 Å apart. There, at one mean-value k-point, away from Γ, VASP relaxed twelve defect structures with PBEsol, and then, with r²SCAN+rVV10, the best at each charge that the defect held. A relaxation stops, often at its first step in the second functional, once it is predicted to gain under 4 meV more in the first or 8 meV in the second, and that gain is counted. One that runs out of steps may have up to 50 meV left. The size correction (after Kumagai and Oba) uses a static permittivity of 9 to 29 by axis.", "Only the nearest neighbours are listed, so longer bonds may be left out.", "The remaining notes are on the crystal's structure and ground state.", "The gap in r²SCAN+rVV10 is typically 20 to 30% too narrow, by our tests."], "values": {"host_band_gap_eV": 2.21, "stable_charges": [1, -1], "further_charges_may_be_stable": true, "transition_levels": [{"charges": "+1/-1", "above_valence_band_eV": 1.47, "below_conduction_band_eV": 0.74}]}, "structure": {"cell": {"a": 7.502, "b": 10.893, "c": 7.007, "beta": 105.83}, "sites": [["Sn", "4e", 0.1307, 0.0617, 0.2821], ["Si", "4e", 0.3125, 0.7151, 0.4887], ["Se", "4e", 0.0481, 0.6756, 0.9072], ["Se", "4e", 0.23, 0.5156, 0.4224], ["Se", "4e", 0.5102, 0.7237, 0.8065]], "relaxed_in": "r²SCAN+rVV10", "starting_structure": "a calculated one from the Alexandria database"}, "ground_state": {"method": "r²SCAN+rVV10", "program": "our DFT code", "energy_above_hull_meV_per_atom": 10, "magnetic_order": "none"}, "notes_on_the_results": {"notes": ["VASP then ran HSE06 on three of the defect's structures and on the perfect cell, with the atoms held. Those are the states that were stable in r²SCAN or might become so, and the hybrid hasn't tested any other charge. The valence-band top is the perfect cell's highest level, moved by r²SCAN's step from its k-point to the true top, and the gap of 2.2 eV is HSE06's by our DFT code. These values leave out spin–orbit coupling, which narrows the ground state's gap by 0.04 eV.", "As the Fermi level rises through the gap, the defect's charge goes from +1 to −1. (+1/−1) lies 1.47 eV above the valence-band top and 0.74 eV below the conduction-band bottom. It takes more than one electron at once, but there the charge 0 lies 0.05 eV higher, so near that a negative U isn't shown.", "Counting from the valence-band top, the study from r²SCAN+rVV10's energies, in the same gap, has (+1/−1) at 1.38 eV.", "At a charge of +1, it has 5 Se at 2.61 to 3.19 Å, where Sn had 5 Se at 2.74 to 3.28 Å. At a charge of −1, it has 4 Se at 2.66 to 3.32 Å and 1 Sn at 3.15 Å, where Sn had 5 Se at 2.74 to 3.28 Å (of which 2 Se are now 3.73 to 3.77 Å away), and lies 1.2 Å off the site, and one Sn atom has moved 1.2 Å towards the defect's site."], "on_the_method": {"known_error": "Twenty donors' levels were 0.13 eV from measured ones on average, but the eight deeper than 0.1 eV were 0.3 off and the worst 1.2."}}, "run_times": {"this_property": ["Our DFT code, r²SCAN single point (20 atoms, 20 k-points): 14 s on 4 vCPUs (AMD EPYC).", "Our DFT code, r²SCAN single point (20 atoms, 90 k-points): 15 s on 16 vCPUs (AMD EPYC).", "Our DFT code, r²SCAN single point with band energies, 6 runs (20 atoms): from 10 s (20 k-points, bands at 15 k-points) to 21 s (20 k-points, bands at 62 k-points) on 16 vCPUs, summing to 86 s.", "Our DFT code, r²SCAN single point with band energies (20 atoms, 20 k-points, bands at 4 k-points): 18 s on 4 vCPUs (AMD EPYC).", "Our DFT code, HSE06 single point with band energies (20 atoms, 20 k-points, bands at 4 k-points): 3.2 min on 32 vCPUs (Intel Xeon).", "Our DFT code, r²SCAN DFPT Γ-point phonons, permittivity and Born charges with their ground state (20 atoms, 36 k-points, further k-points of its own for the field's response): 4.3 min on 16 vCPUs (Intel Xeon).", "pydefect, finite-size charge corrections, 13 runs: 2 to 3 s each on 4 vCPUs, summing to 27 s.", "Its runs, timed or not, include those on the perfect crystal, and the semilocal search for the defect's structures."]}}